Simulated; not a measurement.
{"material": "amorphous SiO₂/largely crystalline HfO₂ with an oxide layer of 50% Ba and 50% Po", "family": "dipole layers between amorphous silica and largely crystalline hafnia", "design": {"dopant": "Ba", "codopant": "Po", "share": 50}, "added_cations_1e14_per_cm2": {"Ba": 3.63, "Po": 3.63}, "method": "Learned potentials made this structure. NEP89 quenched the two films, and PET-MAD relaxed them, and then, with every mass set to 25 u, melted the middle of the stack at 5000 K, held it at 3200 K for 4.5 ps, cooled it to 1400 K in 9 ps and then to 100 K, and relaxed it. r²SCAN at 500 eV (PAW, Γ point, dipole correction) then relaxed it for up to 12 steps, towards 0.12 eV/Å. Atoms tagged 0 stayed where the potentials put them, and those tagged 2 moved as one body. The undoped stacks' and crystalline oxides' values were calculated beforehand in the DFT code, with the same PAW files. A threshold shift is the vacuum step of a blank, which is the same stack with a layer of HfO₂, less this stack's.", "check_against_measurements": "This method missed its check: for six elements, differences between mean shifts were 0.32 V off, where 0.25 was allowed and predicting no change gives 0.44. That supports a large change's direction, and not its size. The other quantities are unchecked. No measured shift was compared for Ba. No measured shift was compared for Po.", "limits": "There is no silicon channel, gate metal or fixed charge, and the layer was put at the interface by hand. The potentials have no explicit long-range electrostatics. PET-MAD's energies favour large dipoles more than r²SCAN's do, so it probably exaggerates differences between layers. The slab's free faces can set its gap. The melt's height is fixed by an assumed volume for each oxide, which the added thickness mostly repeats.", "note": "This is one small glass. Its step scatters from glass to glass by 0.6 to 1.2 V, depending on the layer, so only the mean of many is a prediction. A state's shares are as the DFT code divides it among the atoms, and another division would give other shares.", "zero_of_the_shifts": "The blank only adds HfO₂ to HfO₂, which should shift nothing, yet its vacuum step lies 0.26 ± 0.05 V from that of the stack with no layer, for an unknown cause. So the zero of these shifts is unsure by about that much, and those from the blank were mostly more negative than the measured ones.", "threshold_shift_of_all_cells_V": {"mean": -1.152, "standard_error": 0.073, "cells": 127, "mean_from_the_stack_with_no_layer": -0.888}, "r2SCAN": {"vacuum_step_hafnia_less_silica_eV": -0.049, "slab_gap_eV": 2.697, "highest_filled_state_shares": {"O": 0.95, "Si": 0.0, "Hf": 0.04, "Ba": 0.0, "Po": 0.0}, "lowest_empty_state_shares": {"O": 0.5, "Si": 0.03, "Hf": 0.01, "Ba": 0.0, "Po": 0.46}, "threshold_shift_V": -1.954, "largest_force_left_eV_per_angstrom": 0.6, "dopants": {"Ba": {"effective_coordination_number": 5.86, "oxygen_bond_angstrom": 2.698, "share_of_its_oxygens_on_Si": 0.63, "share_of_its_oxygens_on_Hf": 0.41}, "Po": {"effective_coordination_number": 4.07, "oxygen_bond_angstrom": 2.108, "share_of_its_oxygens_on_Si": 0.57, "share_of_its_oxygens_on_Hf": 0.29}}, "Si_O_Si_bridges": 42, "oxygens_on_one_Si": 13, "O_O_bonds": 0}, "structure_from_the_learned_potentials": {"cell_angstrom": [10.5, 10.5, 30.0], "elements": "O O Si O Si Si Si O O O O Si O O O O O O O Si O Si O Si O Si Si O O Si O Si O O O O O Si O O Si O Si Si O O Si O O O O Si Si O O O Si O Si O O O O O O O O Si O Si Si O Hf O O Hf O Hf O O Hf O Hf O O O O O Hf Hf O O Hf O O O O Hf O O Hf O O O O O O O Hf Hf O O O O Hf O Hf O Hf Hf O O Hf Hf Hf O O Hf O O Hf O Hf O O O O Hf O Hf O O O O O O O Ba O O O O Ba Po Po O O Ba O Ba Po Po O O", "tags": "01110001101101101001010101101101101111000100010111111011000110001001110122111111122221211221121121211211112212212122222112221121222221112211212111111111111111111111", "positions_angstrom": [[1.367, 3.552, 9.07], [0.08, 7.501, 11.38], [5.064, 4.515, 10.155], [4.286, 3.135, 10.519], [2.68, 0.043, 7.275], [1.785, 3.06, 7.574], [7.221, 2.867, 5.959], [3.943, 10.02, 13.069], [0.678, 9.88, 12.023], [1.906, 1.447, 7.507], [8.994, 9.732, 10.711], [4.575, 9.085, 11.894], [5.672, 4.278, 8.662], [3.119, 2.079, 13.016], [4.885, 7.525, 12.454], [3.459, 10.0, 8.621], [4.189, 4.974, 13.122], [0.466, 3.497, 6.649], [2.461, 7.602, 8.601], [0.338, 4.249, 17.234], [6.526, 1.433, 5.558], [7.984, 10.047, 13.721], [8.234, 2.994, 7.311], [9.127, 5.038, 13.16], [9.153, 5.465, 6.581], [3.916, 6.204, 12.116], [8.038, 4.656, 15.956], [6.089, 9.77, 6.792], [6.678, 3.39, 12.738], [3.15, 0.74, 13.903], [8.081, 5.749, 8.9], [7.394, 9.218, 10.74], [0.143, 5.618, 13.297], [5.876, 3.805, 6.172], [1.303, 3.201, 16.528], [7.061, 9.58, 14.97], [5.839, 9.737, 11.128], [0.861, 6.933, 12.706], [10.291, 7.312, 7.894], [7.688, 7.738, 7.37], [4.943, 3.433, 7.483], [1.62, 0.146, 14.295], [8.811, 6.591, 7.702], [9.366, 3.856, 6.429], [3.839, 0.305, 6.128], [3.525, 8.64, 10.742], [5.399, 0.698, 6.524], [2.376, 6.618, 12.368], [7.377, 7.6, 10.483], [7.665, 9.037, 12.534], [1.6, 1.327, 10.618], [10.432, 9.04, 10.866], [7.652, 6.02, 10.475], [5.242, 8.067, 8.582], [8.62, 5.621, 11.739], [9.552, 4.121, 16.253], [3.756, 8.474, 9.153], [8.5, 3.417, 5.04], [6.584, 8.789, 7.959], [9.22, 3.418, 13.216], [7.143, 3.36, 15.585], [1.533, 9.385, 6.979], [3.312, 3.668, 7.272], [7.314, 9.8, 9.008], [9.593, 9.895, 14.234], [0.505, 9.265, 9.372], [5.182, 1.82, 7.714], [0.584, 9.633, 13.6], [6.376, 5.129, 10.856], [8.014, 2.489, 12.503], [1.046, 8.33, 8.158], [7.754, 5.574, 17.217], [8.478, 9.649, 23.426], [4.98, 0.584, 24.953], [8.344, 2.192, 11.01], [1.513, 0.138, 19.462], [0.177, 6.429, 20.214], [6.05, 6.096, 18.343], [8.132, 2.264, 19.957], [4.981, 9.405, 21.364], [9.958, 3.113, 20.669], [10.226, 5.517, 23.145], [1.474, 4.398, 23.43], [3.228, 0.261, 23.142], [3.227, 5.508, 23.135], [8.739, 0.185, 17.62], [10.228, 0.266, 23.134], [6.556, 7.637, 16.693], [1.619, 5.342, 19.45], [6.728, 6.984, 24.527], [1.476, 0.583, 24.954], [6.784, 6.073, 20.283], [3.069, 2.301, 17.192], [1.474, 3.025, 24.904], [4.061, 6.237, 17.638], [2.854, 3.618, 18.897], [4.973, 3.026, 24.908], [6.787, 8.148, 20.632], [3.226, 2.982, 22.948], [10.497, 9.325, 19.126], [6.654, 3.867, 20.544], [8.475, 5.837, 24.96], [3.266, 9.534, 19.211], [1.446, 4.025, 21.151], [8.52, 9.507, 21.333], [1.53, 9.129, 21.201], [10.227, 8.24, 22.947], [6.727, 8.238, 22.944], [4.842, 0.49, 19.9], [10.228, 6.987, 24.532], [4.977, 5.835, 24.949], [6.637, 10.142, 19.514], [10.228, 2.99, 22.946], [10.447, 1.204, 20.288], [3.228, 6.982, 24.523], [3.227, 8.234, 22.939], [10.229, 1.733, 24.528], [6.729, 0.265, 23.136], [6.728, 1.731, 24.532], [3.431, 3.148, 20.804], [8.536, 4.331, 21.351], [8.479, 0.583, 24.954], [1.477, 9.648, 23.426], [3.228, 1.731, 24.532], [10.111, 8.199, 20.735], [4.864, 4.464, 21.385], [8.477, 8.278, 24.9], [3.419, 8.212, 20.716], [4.977, 8.276, 24.897], [8.479, 3.025, 24.902], [4.977, 4.393, 23.429], [6.728, 5.513, 23.138], [8.478, 4.4, 23.432], [4.33, 7.796, 15.097], [5.517, 5.437, 15.261], [5.235, 7.799, 19.402], [1.48, 8.277, 24.898], [4.979, 9.647, 23.426], [5.951, 4.18, 18.749], [8.568, 0.323, 19.515], [1.48, 5.836, 24.956], [8.388, 7.938, 19.474], [6.722, 2.986, 22.951], [1.055, 5.7, 17.43], [8.28, 5.545, 14.51], [0.85, 8.055, 13.903], [5.318, 2.177, 20.706], [9.867, 1.51, 15.899], [3.847, 3.8, 16.026], [10.469, 3.866, 18.804], [3.0, 6.386, 20.287], [7.896, 1.147, 13.473], [9.711, 1.423, 9.221], [3.44, 5.861, 15.816], [2.264, 3.033, 11.143], [3.997, 5.723, 10.55], [1.692, 0.875, 17.663], [9.226, 8.081, 17.133], [4.54, 1.316, 18.122], [4.925, 9.618, 16.908], [6.308, 7.445, 14.676], [5.364, 3.463, 14.333], [2.894, 1.239, 20.542], [3.756, 1.089, 15.373]]}, "structure_after_r2SCAN": {"cell_angstrom": [10.5, 10.5, 30.0], "elements": "O O Si O Si Si Si O O O O Si O O O O O O O Si O Si O Si O Si Si O O Si O Si O O O O O Si O O Si O Si Si O O Si O O O O Si Si O O O Si O Si O O O O O O O O Si O Si Si O Hf O O Hf O Hf O O Hf O Hf O O O O O Hf Hf O O Hf O O O O Hf O O Hf O O O O O O O Hf Hf O O O O Hf O Hf O Hf Hf O O Hf Hf Hf O O Hf O O Hf O Hf O O O O Hf O Hf O O O O O O O Ba O O O O Ba Po Po O O Ba O Ba Po Po O O", "tags": "01110001101101101001010101101101101111000100010111111011000110001001110122111111122221211221121121211211112212212122222112221121222221112211212111111111111111111111", "positions_angstrom": [[1.367, 3.552, 9.07], [0.253, 7.523, 11.372], [5.117, 4.486, 10.178], [4.287, 3.132, 10.511], [2.68, 0.043, 7.275], [1.785, 3.06, 7.574], [7.221, 2.867, 5.959], [3.983, 10.09, 13.011], [0.641, 9.944, 12.055], [1.906, 1.447, 7.507], [9.019, 9.667, 10.674], [4.617, 9.125, 11.871], [5.672, 4.278, 8.662], [3.01, 2.121, 12.929], [4.969, 7.59, 12.434], [3.459, 10.0, 8.621], [4.519, 5.035, 13.121], [0.466, 3.497, 6.649], [2.461, 7.602, 8.601], [0.571, 4.382, 17.165], [6.526, 1.433, 5.558], [8.108, 10.017, 13.733], [8.234, 2.994, 7.311], [9.213, 5.099, 13.098], [9.153, 5.465, 6.581], [4.084, 6.221, 12.131], [8.226, 4.891, 15.915], [6.089, 9.77, 6.792], [6.673, 3.167, 12.759], [3.196, 0.816, 13.835], [8.081, 5.749, 8.9], [7.417, 9.196, 10.751], [0.238, 5.639, 13.263], [5.876, 3.805, 6.172], [1.354, 3.126, 16.569], [7.17, 9.625, 14.985], [5.89, 9.774, 11.126], [1.018, 6.926, 12.688], [10.291, 7.312, 7.894], [7.688, 7.738, 7.37], [4.943, 3.433, 7.483], [1.709, 0.159, 14.306], [8.811, 6.591, 7.702], [9.366, 3.856, 6.429], [3.839, 0.305, 6.128], [3.546, 8.654, 10.742], [5.399, 0.698, 6.524], [2.514, 6.491, 12.404], [7.332, 7.574, 10.497], [7.729, 9.04, 12.534], [1.684, 1.272, 10.492], [10.48, 9.052, 10.886], [7.673, 6.004, 10.472], [5.242, 8.067, 8.582], [8.733, 5.657, 11.663], [9.762, 4.429, 16.202], [3.756, 8.474, 9.153], [8.5, 3.417, 5.04], [6.584, 8.789, 7.959], [9.25, 3.476, 13.172], [7.396, 3.534, 15.591], [1.533, 9.385, 6.979], [3.312, 3.668, 7.272], [7.314, 9.8, 9.008], [9.695, 9.789, 14.306], [0.505, 9.265, 9.372], [5.182, 1.82, 7.714], [0.679, 9.631, 13.627], [6.478, 5.012, 10.875], [8.097, 2.46, 12.476], [1.046, 8.33, 8.158], [7.864, 5.917, 17.065], [8.804, 9.926, 23.332], [5.306, 0.862, 24.859], [8.457, 2.171, 10.986], [1.796, 0.35, 19.503], [0.83, 6.903, 19.783], [6.113, 6.275, 18.302], [8.494, 2.612, 19.888], [5.287, 9.666, 21.268], [10.328, 3.496, 20.615], [10.552, 5.794, 23.051], [1.8, 4.675, 23.336], [3.554, 0.538, 23.048], [3.553, 5.785, 23.041], [8.984, 0.555, 17.566], [10.554, 0.543, 23.04], [6.394, 7.88, 16.783], [2.192, 5.615, 19.236], [7.054, 7.261, 24.433], [1.802, 0.86, 24.861], [6.949, 6.253, 20.142], [3.265, 2.383, 17.178], [1.8, 3.302, 24.81], [3.954, 6.328, 17.692], [3.16, 3.717, 18.79], [5.299, 3.304, 24.814], [7.089, 8.411, 20.561], [3.552, 3.26, 22.854], [10.601, 9.735, 19.152], [6.983, 4.118, 20.427], [8.801, 6.114, 24.867], [3.511, 9.696, 19.184], [1.815, 4.362, 21.009], [8.833, 9.8, 21.236], [1.826, 9.394, 21.126], [10.553, 8.517, 22.854], [7.053, 8.515, 22.85], [5.223, 0.677, 19.734], [10.554, 7.264, 24.438], [5.304, 6.112, 24.856], [7.042, 10.312, 19.456], [10.554, 3.267, 22.853], [10.828, 1.604, 20.207], [3.554, 7.259, 24.429], [3.554, 8.511, 22.845], [10.555, 2.01, 24.434], [7.055, 0.542, 23.042], [7.054, 2.008, 24.438], [3.769, 3.319, 20.747], [8.864, 4.684, 21.252], [8.805, 0.86, 24.86], [1.803, 9.925, 23.332], [3.554, 2.009, 24.438], [10.412, 8.42, 20.66], [5.191, 4.632, 21.298], [8.803, 8.556, 24.806], [3.734, 8.414, 20.695], [5.303, 8.553, 24.803], [8.806, 3.302, 24.808], [5.303, 4.671, 23.335], [7.054, 5.79, 23.044], [8.804, 4.677, 23.338], [4.294, 7.828, 14.996], [5.604, 5.551, 15.452], [5.487, 8.055, 19.354], [1.806, 8.554, 24.804], [5.305, 9.925, 23.332], [6.189, 4.346, 18.622], [8.933, 0.687, 19.488], [1.806, 6.113, 24.862], [8.741, 7.933, 19.573], [7.048, 3.263, 22.857], [1.502, 5.749, 17.108], [8.355, 5.662, 14.397], [1.068, 8.071, 13.856], [5.666, 2.368, 20.535], [9.845, 1.766, 15.652], [3.779, 3.907, 15.887], [10.771, 4.285, 18.761], [3.497, 6.53, 20.316], [8.165, 1.112, 13.446], [9.694, 1.349, 9.147], [3.377, 5.904, 15.83], [2.27, 2.979, 11.078], [4.13, 5.755, 10.558], [2.096, 0.826, 17.608], [9.142, 8.497, 17.145], [4.859, 1.419, 17.926], [4.443, 9.616, 16.836], [6.274, 7.546, 14.801], [5.545, 3.622, 14.451], [3.272, 1.42, 20.456], [3.894, 1.228, 15.232]]}, "run_times": ["melt and quench of 2 cells with the learned potential PET-MAD, 64 runs (164 atoms): 2,503 to 6,316 s each on 4 vCPUs (AMD EPYC, Intel Xeon).", "r²SCAN relaxation, 127 runs (164 atoms): 469 to 2,619 s each on 16 vCPUs (AMD EPYC, Intel Xeon).", "HSE06 single point, 4 runs (164 atoms): 750 to 1,124 s each on 16 vCPUs (AMD EPYC, Intel Xeon)."]}